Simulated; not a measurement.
{"formula": "CdSiSb2", "space_group": "I-42d", "property": "Bader charges", "method": {"name": "r²SCAN+rVV10, with Bader's analysis of the density", "program": "our DFT code", "known_error": "In our tests on over 100 crystals, our DFT code's and VASP's mean charges of an element differed by 0.01 e in the median, and by about 0.3 e at most, in perchlorates, where our DFT code's match a calculation with all the electrons."}, "notes": ["A Bader charge is not an oxidation state: in a salt it's usually smaller, and in an alloy it also counts how the atoms share the space.", "Our own script averages the atoms' charges, and gives any maximum of the density on a bond between two like atoms of a non-metal or metalloid to those atoms.", "The values leave out spin–orbit coupling.", "The remaining notes are on the crystal's structure and ground state.", "Without spin–orbit coupling, a narrow gap in r²SCAN+rVV10 of a compound of Sb, Te, Hg or Tl can be too wide as well as too narrow.", "With spin–orbit coupling a gap in r²SCAN+rVV10 is usually too narrow, so it needn't be nearer the real one than the gap without."], "structure": {"cell": {"a": 6.318, "c": 11.984}, "sites": [["Cd", "4a", 0, 0, 0], ["Si", "4b", 0, 0, 0.5], ["Sb", "8d", 0.2788, 0.25, 0.125]], "relaxed_in": "r²SCAN+rVV10", "starting_structure": "a calculated one from the Alexandria database"}, "values": {"mean_charges_e": {"Cd": 0.33, "Si": 0.21, "Sb": -0.27}, "mean_basin_volumes_Å3": {"Cd": 25.7, "Si": 21.9, "Sb": 36.0}}, "ground_state": {"method": "r²SCAN+rVV10", "program": "our DFT code", "energy_above_hull_meV_per_atom": 79, "magnetic_order": "none"}, "run_times": {"this_property": ["Our DFT code, r²SCAN+rVV10 single point with Bader charges (8 atoms, 200 k-points): 30 s on 4 vCPUs (AMD EPYC)."]}}